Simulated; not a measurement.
{"formula": "Ru3Sn7", "space_group": "Im-3m", "property": "relaxed structure and ground state", "method": {"name": "r²SCAN", "program": "dft", "spin_orbit_shift_from": {"band gap": "r²SCAN+SOC", "formation energy": "r²SCAN+SOC"}, "in_general": "The crystal is relaxed with density functional theory in a plane-wave PAW code, using r²SCAN, a meta-GGA functional, with spin. DFT starts from a learned potential's guess (PET-MAD or PET-OMat) where that lies near the starting structure, and from the starting structure too where the guess goes far. A few collinear magnetic orders are tried wherever a moment survives, and the relaxation keeps the starting symmetry unless such an order lowers it. All this is at 0 K, for perfectly ordered crystals, without zero-point energy, spin–orbit coupling, a Hubbard U or long-range dispersion forces.", "caveats": ["Grey tin, the reference for Sn, really lies about 0.02 eV per atom below white tin, the metal (Mehl et al., arXiv:2010.07168), and r²SCAN makes that 0.13. So a metal's formation energy can be about 0.1 eV too high for each Sn atom, as our fit to measured intermetallics also finds, with a wide scatter. That changes its energy above competing phases only as far as elemental Sn is one of those competing phases."]}, "notes": ["Grey tin, the reference for Sn, really lies about 0.02 eV per atom below white tin, the metal (Mehl et al., arXiv:2010.07168), and r²SCAN makes that 0.13. So a metal's formation energy can be about 0.1 eV too high for each Sn atom, as our fit to measured intermetallics also finds, with a wide scatter. That changes its energy above competing phases only as far as elemental Sn is one of those competing phases."], "structure": {"cell": {"a": 9.397}, "sites": [["Ru", "12e", 0.345, 0, 0], ["Sn", "12d", 0.25, 0, 0.5], ["Sn", "16f", 0.1606, 0.1606, 0.1606]], "relaxed_in": "r²SCAN", "starting_structure": "a measured one from the Crystallography Open Database", "before_relaxation": {"space_group": "Im-3m", "cell": {"a": 9.353}, "sites": [["Ru", "12e", 0.3451, 0, 0], ["Sn", "12d", 0.25, 0, 0.5], ["Sn", "16f", 0.1611, 0.1611, 0.1611]]}}, "values": {"volume_Å3_per_atom": 20.74, "density_g_per_cm3": 9.08, "formation_energy_eV_per_atom": -0.166, "cohesive_energy_eV_per_atom": 4.34, "band_gap_eV": 0.0, "formation_energy_with_spin_orbit_eV_per_atom": -0.162, "band_gap_with_spin_orbit_eV": 0.0, "magnetic_order": "none"}, "measured": ["Measured at an unlisted temperature: a = 9.353 Å (Eriksson and Lanner, Acta Crystallographica E, 2001; COD 2200583). The relaxed volume is 1.4% larger. In the measured cell, the relaxed fractional coordinates put every atom within 0.01 Å of its measured place."], "notes_on_the_results": {"notes": ["Relaxed Ru₃Sn₇: space group Im-3m, 20 atoms in the primitive cell, 20.74 Å³ per atom, 9.08 g/cm³", "Neighbours: Ru has 8 Sn (4 at 2.75 and 4 at 2.76 Å) and 1 Ru at 2.91 Å. Sn1 has 4 Ru at 2.76 Å and 4 Sn at 3.32 Å. Sn2 has 3 Ru at 2.75 Å and 4 Sn (1 at 2.91 and 3 at 3.02 Å).", "Formation energy: −0.166 eV per atom, from hcp Ru (space group P6_3/mmc) and grey Sn (space group Fd-3m).", "Magnetism: no moments. No lower state came from starting with parallel spins.", "Band gap (r²SCAN): none, so it is a metal. The density of states at the Fermi level, averaged over about 0.1 eV, is 0.42 per eV per atom.", "In r²SCAN it is a metal with spin–orbit coupling and without it. The coupling lowers the density of states at the Fermi level by 0.02 per eV per atom, to 0.40.", "In r²SCAN the coupling raises the formation energy by 0.004 eV per atom, to −0.162."]}, "run_times": {"this_calculation": ["r²SCAN single point, 5 runs (20 atoms): from 12 s (5×5×5 k-mesh, light settings) to 16 s (6×6×6 k-mesh) on 4 vCPUs (AMD EPYC), summing to 74 s.", "r²SCAN relaxation, 2 runs (20 atoms, 4 steps): 8 s (4×4×4 k-mesh) and 9 s (5×5×5 k-mesh) on 16 vCPUs (AMD EPYC).", "r²SCAN single point with band energies (20 atoms, 5×5×5 k-mesh, bands at 29 k-points): 12 s on 16 vCPUs (AMD EPYC).", "r²SCAN single point with density of states (20 atoms, 4×4×4 k-mesh, 8×8×8 k-mesh for the density of states): 8 s on 16 vCPUs (AMD EPYC).", "r²SCAN+SOC single point with density of states (20 atoms, 4×4×4 k-mesh, 8×8×8 k-mesh for the density of states): 24 s on 16 vCPUs (AMD EPYC).", "Together these used 21 vCPU-minutes."]}}